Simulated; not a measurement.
{"formula": "NbFeSb", "space_group": "F-43m", "property": "sound speeds, the Debye temperature, and rough estimates of the thermal conductivity", "method": {"name": "Christoffel's equation for sound, starting from the crystal as relaxed in PBE", "program": "dft", "run_in": "PBE", "by_quantity": ["Debye temperature, longitudinal speed of sound, transverse speed of sound: PBE, from the elastic constants"], "in_general": "The elastic constants, from strained cells in the ground state's own method, give the speeds and the Debye temperature. Cahill's model gives the conductivity of a glass, and Slack's formula a rough one for the crystal, with no scattering calculated and the anharmonicity guessed from Poisson's ratio. In our test on 51 measured crystals, with r²SCAN's elastic constants, Slack's was typically off by a factor of 2.6, either way. The ground state's own program gives the stresses. Our own scripts fit the elastic constants to them, and apply the published formulas."}, "structure": {"cell": {"a": 5.958}, "sites": [["Nb", "4a", 0, 0, 0], ["Fe", "4c", 0.25, 0.25, 0.25], ["Sb", "4b", 0.5, 0.5, 0.5]], "relaxed_in": "PBE", "starting_structure": "a calculated one from the Materials Project"}, "values": {"longitudinal_sound_speed_of_a_polycrystal_in_km/s": 5.68, "shear_sound_speed_of_a_polycrystal_in_km/s": 3.08, "Debye_mean_of_the_sound_speeds_in_km/s": 3.42, "highest_sound_speed_in_any_direction_in_km/s": 6.05, "lowest_sound_speed_in_any_direction_in_km/s": 2.78, "acoustic_impedance_of_a_polycrystal_in_MRayl": 48.2, "Debye_temperature_from_the_elastic_constants_in_K": 391, "least_lattice_thermal_conductivity_at_300_K_by_Cahill's_model_in_W/(m_K)": 0.87, "lattice_thermal_conductivity_at_300_K_by_Slack's_formula_in_W/(m_K)": 23.6}, "notes_on_the_results": {"notes": ["Sound, from the elastic constants by the DFT code's PBE: in a polycrystal 5.68 km/s lengthwise and 3.08 in shear, from a bulk modulus of 167 GPa, a shear modulus of 80.5 GPa and a density of 8.50 g/cm³. Its acoustic impedance is 48.2 MRayl.", "The three waves' speeds in km/s are 6.05, 2.78 and 2.78 along a. Over all directions they range from 2.78 to 6.05.", "Debye temperature: 391 K, from a mean speed of 3.42 km/s, which is over the single crystal's directions and weights the slowest waves most.", "Cahill's model gives 0.87 W/(m K) at 300 K for the conductivity that its lattice would have as a glass, which is roughly the least that it could have.", "Slack's formula gives 24 W/(m K) at 300 K, for 3 atoms in the primitive cell and a Grüneisen parameter of 1.72, which is only guessed from Poisson's ratio, 0.29. No scattering of phonons was calculated."]}, "run_times": {"this_calculation": ["PBE relaxation in a fixed cell for the elastic constants, 2 runs (3 atoms, 1,024 k-points, 3 steps): 11 to 16 s each on 4 vCPUs."]}}